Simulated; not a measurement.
{"formula": "Ra2CoReO6", "space_group": "Fm-3m", "property": "magnetic ordering temperature, exchange couplings and magnons", "method": {"name": "r²SCAN linear response, with a classical Monte Carlo", "program": "The DFT code and UppASD 6.0.2", "known_error": "On insulators it came within a fifth of the measured ordering temperature for 10 of 16 in our first test, but within a quarter for only 3 of 11 in a second, where it gave 0.5 to 5 times the measured one."}, "notes": ["These values belong to the calculated collinear order, which may well not be the real one, and another order would have others.", "The spins are turned slightly, with all the electrons free to relax, and the energy is mapped on E = −Σ J e·e over pairs of unit vectors, so a positive J favours parallel spins.", "The response is on a k-mesh of 216 points, with 112 empty bands and a smearing of 0.05 eV.", "The response leaves out the U with which the crystal was relaxed.", "The Curie–Weiss temperature is much rougher than an ordering temperature, and can have the wrong sign where couplings compete.", "The values leave out spin–orbit coupling.", "The remaining notes are on the crystal's structure and ground state.", "Nearly all the compounds of Ra from which the hull is built are copies of like elements' compounds, so a missing competing phase is likelier than usual.", "The ground state's two gaps alone don't show whether spin–orbit coupling has inverted the bands.", "The magnetic orders were compared without spin–orbit coupling, which is strong on Re, and can change which is lowest.", "r²SCAN+U can choose the wrong magnetic order, or give one to a crystal that really has none."], "caution": "Some of these results are doubtful; see the notes after them.", "structure": {"cell": {"a": 8.218}, "sites": [["Ra", "8c", 0.25, 0.25, 0.25], ["Co", "4a", 0, 0, 0], ["Re", "4b", 0.5, 0.5, 0.5], ["O", "24e", 0.265, 0, 0]], "relaxed_in": "r²SCAN+U (U = 2.3 eV on Co)", "starting_structure": "a guess, made by putting other elements into another crystal's structure, with its cell estimated from like compounds, by learned potentials and a fit to DFT's volumes"}, "values": {"curie_temperature_K": null}, "ground_state": {"method": "r²SCAN+U", "program": "dft", "energy_above_hull_meV_per_atom": 31, "magnetic_order": "ferrimagnetic"}, "notes_on_the_results": {"notes": ["Since this calculation closes the gap, none of the figures below is given as a value.", "In this calculation it is a metal, although the ground state has a gap, so what follows are a metal's couplings and may be far from the insulator's. Its spins are Co 2.36 and Re 0.37 μB, with what they induce around them.", "The chief couplings in meV, each with the first atom's number of such neighbours and how their spins lie: Co–Re −14.8 (6 at 4.11 Å, opposed); Co–Co −8.4 (12 at 5.81 Å, parallel), −2.3 (6 at 8.22 Å, parallel); Re–Re +0.5 (12 at 5.81 Å, parallel).", "All of one atom's couplings add up to: Co −26.1, Re +94.9 meV. In such a sum each counts as positive where it favours this order. The model fades them out between 7 and 14 Å, and each sum is of the faded ones, though the chief couplings are given whole. In the model, parallel spins lie 87 meV per spin above this order, with the structure held.", "Cooled in UppASD, the model ends in a spiral or canted state, 6.1 meV per spin below this order. That gain is 26.2% of the cooled state's energy. In that state the Co–Re pairs at 4.11 Å that are opposed in this order have a mean cosine of −0.61, and the Co–Co pairs at 5.81 Å that are parallel in this order have a mean cosine of +0.07.", "In a classical Monte Carlo (UppASD) the cooled state orders at 84 K, against 206 K in mean field. That state isn't the collinear order that was calculated. Couplings from small turns may not hold so far from the calculated order, so they suggest only that turning some spins would lower it. Pairs with the small moments of Re carry 63% of the couplings. Such moments change their size as they turn, which the model leaves out, so the temperatures are rough. The Curie–Weiss temperature is −528 K. In a ferrimagnet the Curie–Weiss temperature describes only the susceptibility far above the transition, and says little about the transition itself.", "The remaining notes are on the crystal's structure and ground state.", "The lowest calculated mixture of competing phases rests on the fitted energy of Co, with which that metal's compounds are usually off by 0.1 eV for each of its atoms, and seldom by over 0.3. Alloys and other metal-rich compounds of Co are left out in r²SCAN+U, and one of them might lower the mixture.", "The crystal has moments on Re, which has no U, and in our tests on such compounds so narrow a gap in r²SCAN+U was typically a seventh of HSE06's."]}, "run_times": {"this_property": ["r²SCAN single point (10 atoms, 5×5×5 k-mesh, spin-polarised, light settings): 62 s on 4 vCPUs (Intel Xeon).", "r²SCAN single point with exchange couplings (10 atoms, 6×6×6 k-mesh, spin-polarised): 9.2 min on 4 vCPUs (Intel Xeon).", "UppASD, classical Heisenberg Monte Carlo temperature scan with the model's ground state (2 spins and 170 couplings per cell, supercells of some thousands of spins): 31 s on 16 vCPUs (Intel Xeon).", "Together these used 49 vCPU-minutes."]}}